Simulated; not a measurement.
{"formula": "MoGaB", "space_group": "Cmcm", "property": "electric field gradients and quadrupole couplings", "method": {"name": "r²SCAN", "program": "dft", "known_error": "In our tests on 74 crystals, 83 quadrupole couplings of various elements lay typically 10% from the measured ones, and within 25% four times in five, though small ones can be far off."}, "notes": ["The gradients are for atoms at rest. Vzz is the tensor's principal value of largest size. A coupling is the size of eQVzz/h, for the isotope's tabulated quadrupole moment Q (Stone, IAEA, INDC(NDS)-0833, 2021)."], "caution": "Some of these results are doubtful; see the notes after them.", "values": {"sites": {"Mo": {"Vzz_1e21_V_per_m2": 2.41, "asymmetry": 0.52, "isotope": "95Mo", "quadrupole_coupling_size_MHz": 1.28, "highest_NQR_line_MHz": 0.367}, "Ga": {"Vzz_1e21_V_per_m2": -3.98, "asymmetry": 0.49, "Vzz_axis": "along b (towards a neighbouring B)", "isotope": "69Ga", "quadrupole_coupling_size_MHz": 16.5, "highest_NQR_line_MHz": 8.55}, "B": {"Vzz_1e21_V_per_m2": 0.46, "asymmetry": 0.41, "isotope": "11B", "quadrupole_coupling_size_MHz": 0.454, "highest_NQR_line_MHz": 0.233}}}, "structure": {"cell": {"a": 3.231, "b": 13.757, "c": 3.132}, "sites": [["Mo", "4c", 0, 0.0896, 0.25], ["Ga", "4c", 0, 0.2987, 0.25], ["B", "4c", 0, 0.4672, 0.25]], "relaxed_in": "r²SCAN", "starting_structure": "a calculated one from the Alexandria database"}, "ground_state": {"method": "r²SCAN", "program": "dft", "energy_above_hull_meV_per_atom": 43, "magnetic_order": "none"}, "notes_on_the_results": {"notes": ["By Löwdin's projections, Ga's p orbital along the axis of Vzz holds 0.76 electrons, and the two across it 0.69 each on average. These counts move charge from anions to cations, so they compare only between sites with like neighbours, and to about 0.03 electron. In our tests an imbalance of under 0.2 electron followed the gradient poorly.", "At Mo and B, a coarser mesh of k-points may change the gradient by up to a quarter, or by 0.04 × 10²¹ V/m² where it is small."]}, "run_times": {"this_property": ["r²SCAN single point with electric field gradients (6 atoms, 5,760 k-points): 11 s on 16 vCPUs (AMD EPYC).", "r²SCAN single point with electric field gradients (6 atoms, 2,720 k-points): 22 s on 4 vCPUs (AMD EPYC).", "r²SCAN single point (6 atoms, 1,200 k-points): 19 s on 4 vCPUs (AMD EPYC).", "Together these used 5.7 vCPU-minutes."]}}